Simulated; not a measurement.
{"formula": "NaTa3O8", "space_group": "Ibam", "property": "point defect", "of": {"defect": "interstitial Na"}, "method": {"name": "r²SCAN supercell at one k-point, searched from several starting structures in PBEsol, corrected for its size, and set against HSE06's band edges", "program": "VASP 6.6.1, with our DFT code for the band edges and the permittivity, and pydefect 0.10.1 for the correction"}, "notes": ["Charges from +1 to −1 were calculated, in a supercell of 96 atoms whose images lie 10.1 Å apart. There, at one mean-value k-point, away from Γ, VASP relaxed six defect structures with PBEsol, and then, with r²SCAN, the best at each charge that the defect held. A relaxation stops, often at its first step in the second functional, once it is predicted to gain under 4 meV more in the first or 8 meV in the second, and that gain is counted. One that runs out of steps may have up to 50 meV left. The size correction (after Kumagai and Oba) uses a static permittivity of 22 to 74 by axis.", "Only its likeliest places were calculated, so a lower one may have been missed. Only the nearest neighbours are listed, so longer bonds may be left out. In such a compound of Ta, HSE06's gap may be too wide as well as too narrow, and the levels' depths err with it. The edges' error also passes into the formation energies of charged states, and of those with a shallow or localised carrier.", "The remaining notes are on the crystal's structure and ground state.", "A real form can lie above another if it is made at high pressure or temperature. DFT can also misrank two forms, as r²SCAN puts rutile above anatase, and hcp Co above bcc.", "In a wide-gap oxide of Ti, V, Nb, Ta, Mo or W, the gap in r²SCAN is typically 0 to 15% below the measured edge of absorption, by our tests."], "caution": "The crystal's structure or ground state is in some doubt; see the notes after the results.", "structure": {"cell": {"a": 7.244, "b": 10.411, "c": 7.024}, "sites": [["Na", "4a", 0, 0, 0.25], ["Ta", "4b", 0.5, 0, 0.25], ["Ta", "8j", 0.2395, 0.2628, 0], ["O", "8j", 0.0112, 0.8272, 0], ["O", "8j", 0.115, 0.4298, 0], ["O", "16k", 0.1947, 0.358, 0.2968]], "relaxed_in": "r²SCAN", "starting_structure": "a measured one from the Crystallography Open Database"}, "values": {"host_band_gap_eV": 4.23, "stable_charges": [1, 0], "transition_levels": [{"charges": "+1/0", "above_valence_band_eV": 4.22, "below_conduction_band_eV": 0.01, "kind": "shallow donor"}], "formation_energy_with_fermi_level_at_valence_band_top_eV": {"+1": -1.41, "0": 2.81}, "formation_energy_with_fermi_level_in_mid_gap_eV": 0.71, "growth_for_these_energies": {"favours_the_defect": "most", "chemical_potentials_from_elements_at_0_K_eV": {"Na": -1.78}, "in_equilibrium_with": ["the phases into which the crystal would decompose, in its place", "solid Ta₂O₅ (structure by analogy)", "solid Na₂Ta₄O₁₁ from the Materials Project", "solid NaTa₄O₈ from the Materials Project"]}, "opposite_growth": {"chemical_potentials_from_elements_at_0_K_eV": {"Na": -3.27}, "in_equilibrium_with": ["the phases into which the crystal would decompose, in its place", "O₂ gas at 1000 K and 1 bar", "solid Ta₂O₅ (structure by analogy)", "solid Na₂Ta₄O₁₁ from the Materials Project"], "adds_to_formation_energy_eV": 1.48}}, "ground_state": {"method": "r²SCAN", "program": "our DFT code", "energy_above_hull_meV_per_atom": 8, "magnetic_order": "none"}, "notes_on_the_results": {"notes": ["Aligned by the mean electrostatic potential, HSE06's valence-band top lies 0.71 eV below r²SCAN's, and its conduction-band bottom 0.33 eV above r²SCAN's, whose gap is 3.20 eV with the supercell's settings. These values leave out spin–orbit coupling, which hardly changes the ground state's gap. Unless it is said below, a deep level stays put while those edges move, so its depth changes by that edge's shift.", "The level (+1/0) is shallow: no deeper state of its electron was found by a search that began in PBEsol, and a hydrogen-like model with a calculated band mass of 1.1 free-electron masses binds it by roughly 0.011 eV.", "At a charge of +1, it has 5 O at 2.09 to 2.30 Å.", "These energies put the crystal 6 meV per atom above its competing phases of other formulas, which is within the functional's error, so it is taken as level with them, which narrows the chemical potentials' range or fixes them. From its element at 0 K, whatever else that would form, it costs 1.79 eV less.", "O₂ is taken as no richer than at 1000 K and 1 bar, and all else is at 0 K. With the Fermi level less than 1.41 eV above the valence-band top its energy is below zero, so it would form until it had pushed the Fermi level back.", "The remaining notes are on the crystal's structure and ground state.", "The crystal lies 8 meV per atom above another structure of this formula, one built by analogy with a form of LiTa₃O₈, in space group C2/c."], "on_the_method": {"known_error": "This sort of defect wasn't checked systematically, but donors' levels deeper than 0.1 eV were 0.4 eV from measured ones on average, and anion vacancies' 0.6 eV; formation energies were 0.5 eV off for Schottky and Frenkel pairs, nearly all in halides, and a like calculation of neutral oxygen vacancies was 0.8 eV off."}}, "run_times": {"this_property": ["Our DFT code, r²SCAN single point (24 atoms, 48 k-points): 17 s on 4 vCPUs (Intel Xeon Platinum 8488C).", "Our DFT code, HSE06 single point with band energies (24 atoms, 3×3×3 k-mesh, bands at 3 k-points): 69 s on 16 vCPUs (Intel Xeon).", "Our DFT code, r²SCAN single point with band energies (24 atoms, 4×4×4 k-mesh, bands at 4 k-points): 18 s on 4 vCPUs (Intel Xeon).", "Our DFT code, r²SCAN DFPT Γ-point phonons, permittivity and Born charges with their ground state (24 atoms, 48 k-points, further k-points of its own for the field's response): 2.7 min on 4 vCPUs (Intel Xeon 6975P-C).", "pydefect, finite-size charge corrections, 9 runs: 2 to 3 s each on 4 vCPUs (AMD EPYC), summing to 24 s.", "Its runs, timed or not, include those on the perfect crystal, and any on an element, but not those behind its hull of competing phases."]}}